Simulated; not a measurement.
{"material": "amorphous Ge₅₀Ta₅₀ oxide", "family": "optical oxide films and glasses", "design": {"base": "Ta", "second": "Ge", "second_percent": 50, "third": null, "third_percent": 0, "fourth": null, "fourth_percent": 0}, "nominal_atomic_percent": {"Ge": 15.38, "O": 69.23, "Ta": 15.38}, "method": "The learned potential PET-MAD-S 1.6 cooled 6 melts of about 104 atoms (starting temperature 3900 to 4300 K) at 85 to 94 K/ps, with its pressure corrected to DFT's, to 45% of their starting temperature, and then to 300 K in a few ps. r²SCAN+rVV10 then relaxed each glass's atoms and volume at 0 K. Springs kept the hot anions from pairing. So fast a quench leaves more disorder than a real glass has, and the composition may really crystallise or unmix. VASP then calculated the cells in r²SCAN+rVV10 at one k-point, without spin. A cell counts as relaxed if no force is over 0.15 eV/Å. A learned potential proposes how the ions follow a strain or a field, and directions in which it slides are pinned. That can leave one cell's modulus a fifth too high. The moduli are Voigt's averages, an upper bound. Neighbours are counted within 1.32 times the cation's usual distance to its three nearest anions, and their means are over the cations. The mean bond length averages each kind of bond's median. The formation energy is from the elements' crystals and molecules, whose runs had their own cutoff and k-meshes, with no correction. The electrons' responses are plain r²SCAN's. The spectrum is of independent electrons on a finer mesh, with the empty bands raised by HSE06's shift. Tauc's line is fitted where α is 30,000 to 200,000 per cm, and no gap is given where it ends well below the cells' lowest transitions. The index is at 633 nm, from ε∞ in a finite field, with that spectrum's dispersion.", "check_against_measurements": {"summary": "Against measurements on dense films and bulk glasses of oxides and oxynitrides, this method's mean error, and its root-mean-square error in a change, were: density 1% low and 5% (45 cases); Young's modulus 18% low and 21% (29 cases); index 1% high and 3% (34 cases); dielectric constant κ 3% low and 37% (76 cases); Tauc gap 13% low and 23% (31 cases, and 1 with no value). Over amorphous materials of all sorts, they were 1% high and 2% for 50 bond lengths, and 1% high and 13% for 53 coordination numbers. No formation energy or thermal conductivity was compared.", "properties": {"density": {"bar": "met", "least_change_taken_as_resolved": "12%"}, "Young's modulus": {"bar": "missed, with an error in a change of 21% (23% among films), against a bar of 11% and 64% for predicting no change", "least_change_taken_as_resolved": "26%"}, "refractive index": {"bar": "missed, with an error in a change of 4.1% among films, against a bar of 3.5% and 19% for predicting no change", "least_change_taken_as_resolved": "7%"}, "dielectric constant κ": {"bar": "missed, with an error in a change of 37% (45% among films), against a bar of 15% and 90% for predicting no change", "least_change_taken_as_resolved": "57%"}, "Tauc gap": {"bar": "missed, with an error in a change of 23%, against a bar of 9% and 39% for predicting no change", "least_change_taken_as_resolved": "26%"}, "mean bond length": {"bar": "missed, with an error in a change of 2.7% among films, against a bar of 2% and 22% for predicting no change", "least_change_taken_as_resolved": "4%"}, "mean coordination number": {"bar": "missed, with an error in a change of 13% (15% among films), against a bar of 10% and 69% for predicting no change", "least_change_taken_as_resolved": "17%"}}}, "density_g_per_cm3": {"mean": 5.813, "standard_error": 0.073, "cells": 6}, "youngs_modulus_gpa": {"mean": 75.646, "standard_error": 2.766, "cells": 5}, "refractive_index": {"mean": 1.897, "standard_error": 0.016, "cells": 4}, "static_dielectric_constant": {"mean": 11.511, "standard_error": 0.46, "cells": 4}, "tauc_gap_ev": {"mean": 4.991, "standard_error": 0.033, "cells": 4}, "mean_coordination": {"mean": 4.859, "standard_error": 0.032, "cells": 6}, "mean_bond_length_angstrom": {"mean": 1.867, "standard_error": 0.004, "cells": 6}, "formation_energy_ev_per_atom": {"mean": -2.409, "standard_error": 0.008, "cells": 6}, "reuss_lower_bound_on_youngs_modulus_gpa": 69.486, "neighbours": {"Ge": {"O": {"number": 4.146, "median_distance_angstrom": 1.758}}, "O": {"Ge": {"number": 0.921, "median_distance_angstrom": 1.758}, "Ta": {"number": 1.238, "median_distance_angstrom": 1.948}}, "Ta": {"O": {"number": 5.573, "median_distance_angstrom": 1.948}}}, "spectrum": {"note": "Near and below the gap it includes the defect states that so fast a quench leaves.", "photon_energy_ev": [4.0, 4.5, 5.0, 5.5, 6.0, 6.5, 7.0, 7.5, 8.0], "epsilon_2": [0.0, 0.001, 0.046, 0.476, 1.748, 3.305, 4.111, 4.154, 3.724]}, "notes_on_the_results": {"remarks": ["Cell 4 gave no elastic constants. They came out unstable, which this method's noise can cause.", "HSE06's highest filled and lowest empty levels at Γ, which may be a defect's, lie 4.61, 4.86, 5.00, 4.84 eV apart in the cells. It puts the six levels on each side of the gap 1.14 eV further apart, on average, than r²SCAN does.", "Tauc's line is fitted to the cells' mean r²SCAN spectrum of independent electrons, raised by that much, where α is 30,000 to 200,000 cm⁻¹. α first reaches 10,000 cm⁻¹ at 5.15 eV and 100,000 cm⁻¹ at 5.70 eV.", "The cells' own indices are 1.873, 1.929, 1.918, 1.868, and those cells' mean density is 5.797 g/cm³."]}, "run_times": ["melt and quench on the learned potential PET-MAD-S 1.6 (with VASP's single points, to correct its pressure), 6 runs (104 atoms): 7,595 to 14,475 s each on 4 vCPUs (AMD EPYC, Intel Xeon).", "r²SCAN+rVV10 relaxation in VASP, 6 runs (104 atoms): 1,146 to 3,956 s each on 16 vCPUs (AMD EPYC, Intel Xeon).", "r²SCAN response to a field in VASP, 4 runs (104 atoms): 1,537 to 3,953 s each on 16 vCPUs (AMD EPYC, Intel Xeon).", "r²SCAN response to a field in VASP (again, by damped steps, as the Born charges had missed their sum rule) (104 atoms): 3,497 s on 16 vCPUs (AMD EPYC).", "r²SCAN+rVV10 force constants in VASP, 4 runs (104 atoms): 875 to 1,593 s each on 16 vCPUs (AMD EPYC).", "r²SCAN+rVV10 elastic constants in VASP, 5 runs (104 atoms): 1,639 to 2,736 s each on 16 vCPUs (AMD EPYC).", "HSE06 levels in VASP, 4 runs (104 atoms): 273 to 478 s each on 16 vCPUs (AMD EPYC, Intel Xeon).", "r²SCAN optical spectrum in VASP, 4 runs (104 atoms): 564 to 1,170 s each on 16 vCPUs (AMD EPYC, Intel Xeon).", "r²SCAN+rVV10 elastic constants in VASP, with no result: 1,988 s on 16 vCPUs (AMD EPYC)."]}